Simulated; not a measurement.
{"material": "amorphous Al₀.₆Si₀.₄O₁.₇ on monolayer WS₂", "family": "amorphous insulators on monolayer channels", "design": {"channel": "WS2", "host": "Al", "guest": "Si", "share": 0.4, "nitrogen": 0}, "what": "one periodic stack of amorphous Al₀.₆Si₀.₄O₁.₇ and monolayer WS₂, with two interfaces", "formula": "Al30W12H8O89S24Si20", "method": "A stack is periodic, with one perfect trigonal prismatic sheet of 12 formula units between the two faces of a film of the insulator. The film was melted and quenched alone by the learned potential PET-MAD, with every mass set to 25 u, and four hydrogens on each face, which extra anions balance (two H₂O in an oxide). Restraints kept it within 21 Å, the anions apart, and each hydrogen on an anion near its face. That potential, with D3's dispersion, laid the sheet on the film and set the stack's height. Then r²SCAN+rVV10 relaxed its atoms for up to about eight steps at Γ, and r²SCAN at one other k-point lined up the sheet and the film's middle by the potentials at their atoms. The insulator's edges are medians over 6 cells of the glass alone, which PET-MAD quenched and r²SCAN relaxed. They are from PBE0 with 1/ε∞ of exact exchange, in one snapshot of PET-MAD's zero-point and 300 K vibrations. The sheet is cut from the 2H crystal, as r²SCAN+rVV10 relaxes that. Its edges are the free sheet's in HSE06, each moved as spin–orbit coupling moves r²SCAN's. The code is our DFT code, but for the crystal, the spin–orbit shifts and the glass's ε∞, which are VASP's.", "check_against_measurements": {"summary": "This method failed its check, against 20 barriers for holes by photoemission on MoS₂ and WS₂ of one or more layers. A change of insulator was 1.31 eV off (root mean square), where 0.5 was allowed and predicting no change gives 1.28. The values were 1.0 eV off, and the worst, one each of TiO₂ and ZnO, 2.5 eV. Three changes of channel on silica were 0.95 eV off, against 0.57. Six conduction edges by internal photoemission were from 0.4 eV too low to 1.4 eV too high. These figures are from before hydrogen was tethered to the anions in the melt. The channel's gap, which the barrier for electrons subtracts, is unchecked, as are the density, the permittivity and the bonds.", "properties": {}}, "caveats": ["The barriers rest on the dipoles of the film's faces, which the potential and the assumed amount of hydrogen set, and the standard errors leave that out. The potential feels no long-range field, and nothing keeps a film unpolarised. So a stack's barriers are for the film's middle, between faces whose own can differ by 2 eV. An insulator that is grown on a sheet may meet it quite differently, and its screening of the sheet's gap isn't included.", "A stack has a gap if r²SCAN gives it over 0.3 eV at its one k-point. The others are averaged in, and the mean is unsound if they are the majority.", "By our own rule, a cell is partly crystallised if its cations' strongest Bragg peak is over half a perfect crystal's. Glassy ones have 0.15 to 0.4 of it, and some lie between.", "The hybrid's gaps of these glasses can miss those of real films by about 2 eV either way. Silica's is 9.9 eV against a measured 8.9 (Afanas'ev and Stesmans, 2000).", "The quick quench leaves defects in some films, such as molecules of water, or silicon with under four anions."], "against_photoemission": "This very pair wasn't compared. In the check's Al₂O₃ on monolayer WS₂, the barrier for holes is 0.32 eV above one group's measured value. This design may miss by another amount.", "this_stack": {"electron_barrier_ev": 2.593, "hole_barrier_ev": 3.454, "r2scan_gap_at_one_k_point_ev": 2.462}, "mean_of_all_stacks": {"electron_barrier_ev": 2.012, "hole_barrier_ev": 4.038, "percent_with_a_gap": 100.0}, "partly_crystallised": false, "strongest_bragg_peak_of_the_cations": 0.174, "closest_pair_across_without_hydrogen": {"atoms": "S–O", "angstrom": 2.96}, "hydrogens_on_no_anion": 0, "quench_ps": 14.1, "structure_from_learned_potential": {"lattice_angstrom": [[10.97, 0.0, 0.0], [-5.485, 9.5, 0.0], [0.0, 0.0, 25.756]], "sites_fractional": [["W", 0.1837, 0.6646, 0.06], ["S", 0.849, 0.331, 0.0002], ["S", 0.8502, 0.3323, 0.1219], ["W", 0.3501, 0.9987, 0.0609], ["S", 0.0157, 0.6651, 0.0002], ["S", 0.0178, 0.6638, 0.1207], ["W", 0.183, 0.1651, 0.0613], ["S", 0.8502, 0.8339, 0.0022], ["S", 0.8485, 0.8294, 0.1221], ["W", 0.349, 0.497, 0.0596], ["S", 0.0156, 0.1638, 0.0007], ["S", 0.0176, 0.167, 0.1225], ["W", 0.5171, 0.8313, 0.0604], ["S", 0.1819, 0.4977, 0.9991], ["S", 0.1845, 0.4996, 0.1207], ["W", 0.5154, 0.3311, 0.0612], ["S", 0.1823, 0.9976, 0.0007], ["S", 0.1836, 0.9978, 0.122], ["W", 0.682, 0.6636, 0.061], ["S", 0.3493, 0.3295, 0.9996], ["S", 0.3497, 0.333, 0.1216], ["W", 0.8503, 0.9994, 0.0625], ["S", 0.5175, 0.6653, 0.9993], ["S", 0.5143, 0.6627, 0.1203], ["W", 0.6835, 0.165, 0.0614], ["S", 0.3508, 0.833, 0.9997], ["S", 0.3505, 0.8312, 0.1206], ["W", 0.8494, 0.4974, 0.061], ["S", 0.5174, 0.1653, 0.0009], ["S", 0.5162, 0.1649, 0.1219], ["W", 0.0168, 0.8315, 0.0615], ["S", 0.6829, 0.4975, 0.0007], ["S", 0.6827, 0.4981, 0.1216], ["W", 0.0166, 0.3316, 0.0609], ["S", 0.6859, 0.999, 0.0014], ["S", 0.6811, 0.9974, 0.1221], ["Si", 0.886, 0.1815, 0.3213], ["O", 0.7284, 0.7746, 0.5509], ["O", 0.8501, 0.6986, 0.3185], ["Si", 0.6711, 0.054, 0.8567], ["Al", 0.2573, 0.7984, 0.2971], ["O", 0.6722, 0.6585, 0.8152], ["O", 0.6621, 0.913, 0.835], ["O", 0.9595, 0.6596, 0.4035], ["O", 0.7746, 0.1667, 0.4894], ["Al", 0.23, 0.4374, 0.829], ["O", 0.2593, 0.5135, 0.3684], ["O", 0.3578, 0.6093, 0.6923], ["O", 0.1657, 0.7334, 0.5152], ["Al", 0.4865, 0.6587, 0.2706], ["O", 0.1986, 0.0706, 0.6144], ["Si", 0.5858, 0.3548, 0.563], ["Al", 0.6371, 0.759, 0.4007], ["O", 0.5177, 0.5036, 0.7403], ["O", 0.2615, 0.1269, 0.3444], ["Al", 0.7725, 0.6476, 0.2544], ["Al", 0.9152, 0.2051, 0.5305], ["O", 0.5433, 0.9869, 0.5532], ["O", 0.4265, 0.0909, 0.7354], ["O", 0.3187, 0.673, 0.2916], ["Si", 0.844, 0.9186, 0.5797], ["O", 0.3498, 0.8372, 0.3632], ["O", 0.7987, 0.1946, 0.3751], ["O", 0.9808, 0.8534, 0.8052], ["O", 0.1849, 0.7535, 0.2277], ["O", 0.5053, 0.2926, 0.8035], ["O", 0.4009, 0.8348, 0.7545], ["Si", 0.2976, 0.1358, 0.5622], ["Al", 0.1611, 0.0495, 0.3994], ["O", 0.256, 0.9681, 0.4254], ["O", 0.0479, 0.2995, 0.3191], ["O", 0.4528, 0.4374, 0.3659], ["Si", 0.4553, 0.7777, 0.7078], ["O", 0.2046, 0.5952, 0.593], ["Si", 0.1197, 0.6683, 0.5725], ["O", 0.0065, 0.8499, 0.4746], ["Al", 0.8902, 0.8848, 0.3184], ["Si", 0.9178, 0.7766, 0.4241], ["O", 0.5663, 0.0231, 0.9054], ["O", 0.7972, 0.1713, 0.7001], ["O", 0.11, 0.4919, 0.8486], ["O", 0.441, 0.2432, 0.5917], ["Al", 0.1772, 0.8804, 0.4874], ["Si", 0.6125, 0.6394, 0.5835], ["O", 0.5481, 0.0455, 0.4425], ["Al", 0.0238, 0.5998, 0.2421], ["O", 0.2071, 0.3638, 0.7594], ["Si", 0.1122, 0.1965, 0.7829], ["O", 0.5147, 0.1406, 0.3491], ["O", 0.7047, 0.3806, 0.6053], ["Si", 0.3019, 0.7425, 0.8026], ["O", 0.8363, 0.7784, 0.7205], ["Al", 0.5464, 0.4731, 0.8101], ["O", 0.8375, 0.8355, 0.2497], ["O", 0.8655, 0.2607, 0.5911], ["O", 0.5585, 0.7369, 0.3345], ["Si", 0.8384, 0.326, 0.719], ["Al", 0.1956, 0.226, 0.6379], ["O", 0.5796, 0.4986, 0.5524], ["O", 0.9489, 0.3898, 0.7664], ["Al", 0.4154, 0.9967, 0.398], ["O", 0.956, 0.536, 0.5707], ["O", 0.462, 0.269, 0.2761], ["O", 0.1105, 0.94, 0.7089], ["O", 0.313, 0.8418, 0.8494], ["O", 0.0722, 0.3173, 0.5012], ["Si", 0.8622, 0.4077, 0.6083], ["O", 0.0611, 0.6537, 0.3116], ["O", 0.4876, 0.6863, 0.5865], ["O", 0.8396, 0.6933, 0.9015], ["O", 0.3212, 0.9763, 0.2817], ["O", 0.7872, 0.2153, 0.2827], ["Al", 0.8608, 0.6973, 0.8343], ["O", 0.0258, 0.1754, 0.646], ["Al", 0.4182, 0.0066, 0.8746], ["O", 0.0689, 0.4658, 0.2452], ["O", 0.7428, 0.9622, 0.6173], ["O", 0.5779, 0.103, 0.8164], ["O", 0.9846, 0.0628, 0.7534], ["O", 0.9037, 0.4328, 0.6696], ["Al", 0.7058, 0.2588, 0.3335], ["Si", 0.5555, 0.1958, 0.7707], ["Al", 0.1904, 0.4628, 0.3002], ["O", 0.9912, 0.9084, 0.3775], ["Si", 0.0178, 0.523, 0.8067], ["Si", 0.9699, 0.9038, 0.7481], ["O", 0.7514, 0.7026, 0.4186], ["O", 0.6342, 0.4546, 0.8763], ["Al", 0.726, 0.0806, 0.4293], ["Al", 0.4586, 0.4167, 0.298], ["Si", 0.1835, 0.2715, 0.4846], ["O", 0.3405, 0.467, 0.2722], ["Al", 0.3281, 0.5759, 0.6224], ["O", 0.5968, 0.2758, 0.5125], ["O", 0.7218, 0.9307, 0.4149], ["O", 0.5936, 0.5678, 0.2643], ["O", 0.7943, 0.442, 0.3387], ["O", 0.3811, 0.6448, 0.8163], ["Al", 0.0833, 0.8959, 0.638], ["O", 0.8983, 0.5608, 0.8235], ["O", 0.5745, 0.7906, 0.2246], ["Al", 0.8577, 0.1379, 0.6434], ["O", 0.2893, 0.2387, 0.6967], ["Al", 0.5574, 0.8823, 0.5972], ["O", 0.927, 0.8723, 0.6172], ["Al", 0.5781, 0.7532, 0.8051], ["O", 0.147, 0.6591, 0.777], ["Al", 0.3453, 0.4261, 0.7083], ["Al", 0.3448, 0.2268, 0.8432], ["O", 0.825, 0.1838, 0.8668], ["Si", 0.3703, 0.4859, 0.4048], ["O", 0.8652, 0.5791, 0.2258], ["O", 0.0962, 0.2438, 0.8401], ["Al", 0.6593, 0.6654, 0.7086], ["Al", 0.2741, 0.0939, 0.7287], ["O", 0.4789, 0.8656, 0.6569], ["O", 0.1311, 0.1483, 0.4425], ["O", 0.3525, 0.115, 0.8862], ["O", 0.6924, 0.3124, 0.741], ["Si", 0.3824, 0.1269, 0.3092], ["O", 0.5934, 0.7772, 0.7349], ["O", 0.9214, 0.052, 0.5429], ["O", 0.2259, 0.1372, 0.7906], ["O", 0.131, 0.7821, 0.615], ["O", 0.6381, 0.625, 0.6439], ["O", 0.377, 0.4054, 0.8439], ["O", 0.306, 0.4114, 0.6368], ["O", 0.2387, 0.2337, 0.5384], ["Al", 0.3897, 0.7015, 0.3609], ["O", 0.871, 0.0295, 0.3169], ["Si", 0.9134, 0.6034, 0.3454], ["O", 0.4603, 0.6569, 0.4217], ["O", 0.2948, 0.0221, 0.525], ["O", 0.3201, 0.4045, 0.4581], ["Al", 0.5943, 0.116, 0.508], ["H", 0.1943, 0.832, 0.2079], ["H", 0.5462, 0.8584, 0.2172], ["H", 0.7713, 0.863, 0.2358], ["H", 0.9862, 0.3721, 0.2456], ["H", 0.9169, 0.1973, 0.8564], ["H", 0.8339, 0.7671, 0.9195], ["H", 0.7009, 0.5446, 0.8957], ["H", 0.6871, 0.4063, 0.8725]]}, "structure_after_r2scan": {"lattice_angstrom": [[10.97, 0.0, 0.0], [-5.485, 9.5, 0.0], [0.0, 0.0, 25.756]], "sites_fractional": [["W", 0.2017, 0.6485, 0.0617], ["S", 0.8674, 0.3151, 0.0012], ["S", 0.8676, 0.3154, 0.1234], ["W", 0.368, 0.9822, 0.0623], ["S", 0.0338, 0.6489, 0.0013], ["S", 0.0347, 0.6457, 0.1226], ["W", 0.2008, 0.1486, 0.0629], ["S", 0.869, 0.8186, 0.0036], ["S", 0.8667, 0.8141, 0.1239], ["W", 0.3675, 0.4816, 0.0615], ["S", 0.034, 0.1483, 0.0019], ["S", 0.0354, 0.1508, 0.1241], ["W", 0.5353, 0.8156, 0.0618], ["S", 0.2005, 0.4815, 0.0006], ["S", 0.2025, 0.4828, 0.1228], ["W", 0.5333, 0.3151, 0.0625], ["S", 0.1999, 0.9812, 0.002], ["S", 0.2019, 0.9819, 0.1239], ["W", 0.7004, 0.648, 0.0623], ["S", 0.3664, 0.3136, 0.0011], ["S", 0.3676, 0.3164, 0.1234], ["W", 0.8681, 0.9837, 0.0637], ["S", 0.5352, 0.6488, 0.0006], ["S", 0.5333, 0.6472, 0.1224], ["W", 0.7008, 0.1489, 0.0624], ["S", 0.3683, 0.816, 0.0009], ["S", 0.3689, 0.8151, 0.1226], ["W", 0.8669, 0.4812, 0.0623], ["S", 0.5345, 0.1499, 0.0018], ["S", 0.534, 0.1488, 0.1236], ["W", 0.0348, 0.8149, 0.0632], ["S", 0.7005, 0.4813, 0.0016], ["S", 0.6995, 0.4809, 0.1231], ["W", 0.0346, 0.3159, 0.0623], ["S", 0.7035, 0.9832, 0.0018], ["S", 0.6998, 0.9825, 0.1236], ["Si", 0.8802, 0.1886, 0.3209], ["O", 0.7243, 0.7758, 0.5504], ["O", 0.8469, 0.7066, 0.318], ["Si", 0.6676, 0.0553, 0.856], ["Al", 0.2535, 0.806, 0.2971], ["O", 0.6692, 0.6602, 0.8142], ["O", 0.6617, 0.9169, 0.8331], ["O", 0.9557, 0.6654, 0.4026], ["O", 0.7704, 0.1711, 0.4892], ["Al", 0.2263, 0.4395, 0.8285], ["O", 0.2534, 0.5178, 0.3685], ["O", 0.3546, 0.612, 0.6923], ["O", 0.16, 0.7356, 0.5144], ["Al", 0.4808, 0.6656, 0.2706], ["O", 0.1931, 0.0741, 0.614], ["Si", 0.5804, 0.3569, 0.5628], ["Al", 0.631, 0.7639, 0.4004], ["O", 0.5136, 0.5049, 0.7401], ["O", 0.2566, 0.1347, 0.3447], ["Al", 0.769, 0.6576, 0.2539], ["Al", 0.9105, 0.2081, 0.5303], ["O", 0.5393, 0.9903, 0.5529], ["O", 0.4227, 0.094, 0.7351], ["O", 0.3121, 0.6784, 0.2923], ["Si", 0.839, 0.9211, 0.5788], ["O", 0.3456, 0.8438, 0.3635], ["O", 0.7943, 0.2024, 0.3752], ["O", 0.9781, 0.8577, 0.8047], ["O", 0.185, 0.7656, 0.2279], ["O", 0.4998, 0.2939, 0.8036], ["O", 0.4008, 0.8387, 0.7545], ["Si", 0.2926, 0.1383, 0.562], ["Al", 0.1564, 0.0554, 0.3994], ["O", 0.2508, 0.9737, 0.4256], ["O", 0.041, 0.3095, 0.3178], ["O", 0.4488, 0.4435, 0.3657], ["Si", 0.4531, 0.7805, 0.7076], ["O", 0.2021, 0.6006, 0.5928], ["Si", 0.1147, 0.6708, 0.5718], ["O", 0.0002, 0.8522, 0.4749], ["Al", 0.8863, 0.8926, 0.3188], ["Si", 0.9131, 0.7811, 0.4236], ["O", 0.5619, 0.0193, 0.9046], ["O", 0.7911, 0.1721, 0.6997], ["O", 0.108, 0.4965, 0.8473], ["O", 0.4362, 0.2445, 0.5916], ["Al", 0.1711, 0.8832, 0.4871], ["Si", 0.6079, 0.6417, 0.5833], ["O", 0.5436, 0.0509, 0.4424], ["Al", 0.0227, 0.6111, 0.2397], ["O", 0.203, 0.3661, 0.7588], ["Si", 0.1076, 0.199, 0.7824], ["O", 0.5097, 0.1479, 0.35], ["O", 0.6999, 0.3835, 0.6049], ["Si", 0.2994, 0.7435, 0.8018], ["O", 0.8327, 0.78, 0.7201], ["Al", 0.5417, 0.4747, 0.8105], ["O", 0.8328, 0.8451, 0.2504], ["O", 0.8593, 0.262, 0.5909], ["O", 0.5518, 0.7429, 0.3347], ["Si", 0.8337, 0.3271, 0.7189], ["Al", 0.1904, 0.2293, 0.6382], ["O", 0.5735, 0.5003, 0.5522], ["O", 0.9472, 0.3905, 0.7652], ["Al", 0.4106, 0.0029, 0.3981], ["O", 0.9519, 0.5367, 0.5703], ["O", 0.4586, 0.2764, 0.2764], ["O", 0.1065, 0.9434, 0.7083], ["O", 0.3079, 0.8416, 0.8487], ["O", 0.0687, 0.3222, 0.5022], ["Si", 0.8568, 0.4091, 0.6081], ["O", 0.0571, 0.6609, 0.3104], ["O", 0.4837, 0.6892, 0.5864], ["O", 0.8373, 0.6913, 0.8995], ["O", 0.3172, 0.984, 0.2827], ["O", 0.7771, 0.2172, 0.2826], ["Al", 0.8583, 0.699, 0.8324], ["O", 0.0202, 0.1778, 0.6449], ["Al", 0.4147, 0.0061, 0.8739], ["O", 0.0682, 0.4769, 0.2433], ["O", 0.7379, 0.9644, 0.6164], ["O", 0.5717, 0.1038, 0.8165], ["O", 0.9802, 0.0657, 0.7524], ["O", 0.8976, 0.4341, 0.6694], ["Al", 0.6999, 0.265, 0.3333], ["Si", 0.5511, 0.1982, 0.771], ["Al", 0.1856, 0.471, 0.2993], ["O", 0.9875, 0.914, 0.3775], ["Si", 0.0161, 0.5258, 0.8046], ["Si", 0.9659, 0.9068, 0.7475], ["O", 0.7468, 0.7085, 0.418], ["O", 0.6271, 0.4598, 0.8768], ["Al", 0.7215, 0.0865, 0.4288], ["Al", 0.4555, 0.4248, 0.2976], ["Si", 0.1792, 0.276, 0.4846], ["O", 0.3361, 0.4737, 0.2723], ["Al", 0.3239, 0.5793, 0.6225], ["O", 0.5919, 0.2787, 0.5123], ["O", 0.7156, 0.9354, 0.4154], ["O", 0.5903, 0.5765, 0.2646], ["O", 0.7895, 0.4484, 0.3375], ["O", 0.3796, 0.6469, 0.8153], ["Al", 0.0787, 0.8995, 0.6377], ["O", 0.8974, 0.5653, 0.8199], ["O", 0.5649, 0.796, 0.2243], ["Al", 0.8519, 0.1393, 0.6432], ["O", 0.2846, 0.2412, 0.6965], ["Al", 0.5525, 0.8848, 0.5969], ["O", 0.9229, 0.8765, 0.6166], ["Al", 0.5759, 0.7558, 0.8045], ["O", 0.1465, 0.66, 0.7743], ["Al", 0.3416, 0.4288, 0.7081], ["Al", 0.3388, 0.2272, 0.8434], ["O", 0.8202, 0.1883, 0.8652], ["Si", 0.3652, 0.4909, 0.4045], ["O", 0.8641, 0.5927, 0.2249], ["O", 0.0911, 0.246, 0.8395], ["Al", 0.6555, 0.6661, 0.7086], ["Al", 0.2703, 0.0968, 0.7285], ["O", 0.4748, 0.8678, 0.6566], ["O", 0.1237, 0.1521, 0.4427], ["O", 0.35, 0.1155, 0.8856], ["O", 0.6891, 0.3148, 0.7417], ["Si", 0.3781, 0.135, 0.3097], ["O", 0.5911, 0.7792, 0.7341], ["O", 0.9152, 0.0538, 0.5416], ["O", 0.2212, 0.1394, 0.7902], ["O", 0.1241, 0.7844, 0.614], ["O", 0.634, 0.6271, 0.6436], ["O", 0.371, 0.4057, 0.8435], ["O", 0.3002, 0.4142, 0.6367], ["O", 0.2359, 0.2375, 0.5378], ["Al", 0.3827, 0.7061, 0.3612], ["O", 0.8689, 0.0381, 0.318], ["Si", 0.9094, 0.6096, 0.3443], ["O", 0.4545, 0.6612, 0.4219], ["O", 0.2891, 0.0237, 0.5251], ["O", 0.3157, 0.4083, 0.4578], ["Al", 0.5902, 0.1194, 0.5078], ["H", 0.1996, 0.8459, 0.2078], ["H", 0.5346, 0.8619, 0.2161], ["H", 0.7694, 0.8749, 0.2358], ["H", 0.9869, 0.3827, 0.2414], ["H", 0.9125, 0.2008, 0.8562], ["H", 0.8361, 0.766, 0.9185], ["H", 0.7022, 0.5494, 0.895], ["H", 0.657, 0.391, 0.8798]]}, "definitions": "The barrier for holes is the channel's valence edge less the insulator's, and that for electrons is the insulator's conduction edge less the channel's. By our own rule, the glass's valence edge passes over one filled level for every 20 anions, which in oxides usually puts it 0.2 to 0.7 eV under the highest, and with nitrogen can put it further. Its conduction edge passes over up to as many empty levels that are spread over fewer than ten atoms.", "run_times": ["r²SCAN and HSE06 on the channel in our DFT code, 2 runs (3 to 12 atoms): 22 to 28 s each on 16 vCPUs (AMD EPYC, Intel Xeon).", "melt, quench and vibrations of the glass with PET-MAD, 6 runs (116 atoms): 2,317 to 2,415 s each on 4 vCPUs (AMD EPYC).", "r²SCAN relaxation of the glass in our DFT code, 6 runs (116 atoms): 118 to 211 s each on 16 vCPUs (AMD EPYC, Intel Xeon).", "levels of the glass in our DFT code, once with HSE06 and twice with dielectric-dependent PBE0, 6 runs (116 atoms): 167 to 314 s each on 16 vCPUs (AMD EPYC, Intel Xeon).", "melt and quench of the film with PET-MAD, 16 runs (147 atoms): 955 to 2,383 s each on 4 vCPUs (AMD EPYC, Intel Xeon).", "relaxation of the sheet on the film with PET-MAD and D3, 16 runs (183 atoms): 334 to 704 s each on 4 vCPUs (AMD EPYC, Intel Xeon).", "r²SCAN+rVV10 relaxation of the stack in our DFT code, 16 runs (183 atoms): 50 to 267 s each on 16 vCPUs (AMD EPYC, Intel Xeon)."]}